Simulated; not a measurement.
{"formula": "MnGe3I8", "space_group": "R-3m", "property": "electric field gradients and quadrupole couplings", "method": {"name": "r²SCAN+U+rVV10 (U = 1.7 eV on Mn)", "program": "dft", "known_error": "In our tests on 74 crystals, none a known magnet or with a U, 83 quadrupole couplings lay typically 10% from the measured ones, but small ones can be far off, and in four salts with nearly degenerate d orbitals Fe's Mössbauer splittings were mostly 1.6 to 3 times too large."}, "notes": ["The gradients are for atoms at rest. Vzz is the tensor's principal value of largest size. A coupling is the size of eQVzz/h, for the isotope's tabulated quadrupole moment Q (Stone, IAEA, INDC(NDS)-0833, 2021). A site's number counts its element's sites in the structure's order.", "Spin–orbit coupling is left out, which can move the gradients at and beside I. In our tests it moved some heavy elements' by next to nothing, and Bi's in Bi₂Se₃ by over half.", "The gradients are those of the magnetic state, whose order, uneven filling of the orbitals or slight distortion can give a site a gradient or an asymmetry that the structure's symmetry forbids. Where it makes a site's atoms differ, the largest is given. An NQR line leaves out the hyperfine field of that order, which would split it.", "The remaining notes are on the crystal's structure and ground state.", "In our tests on five chlorides and bromides, the gap in r²SCAN with a U was up to 1.5 eV too narrow.", "r²SCAN+U+rVV10 can choose the wrong magnetic order, or give one to a crystal that really has none."], "values": {"sites": {"Mn": {"Vzz_1e21_V_per_m2": -0.027, "asymmetry": 0.35, "isotope": "55Mn", "quadrupole_coupling_size_MHz": 0.218, "highest_NQR_line_MHz": 0.064}, "Ge": {"Vzz_1e21_V_per_m2": 0.32, "asymmetry": 0.34, "isotope": "73Ge", "quadrupole_coupling_size_MHz": 1.54, "highest_NQR_line_MHz": 0.254}, "I1": {"Vzz_1e21_V_per_m2": 1.92, "asymmetry": 0.02, "Vzz_axis": "along c", "isotope": "127I", "quadrupole_coupling_size_MHz": 32.0, "highest_NQR_line_MHz": 9.6}, "I2": {"Vzz_1e21_V_per_m2": -7.55, "asymmetry": 0.33, "Vzz_axis": "at 14° to its shortest bond (to Mn)", "isotope": "127I", "quadrupole_coupling_size_MHz": 126, "highest_NQR_line_MHz": 36.9}}}, "structure": {"cell": {"a": 8.416, "c": 20.736}, "sites": [["Mn", "3a", 0, 0, 0], ["Ge", "9e", 0.5, 0, 0], ["I", "6c", 0, 0, 0.2487], ["I", "18h", 0.163, 0.837, 0.0825]], "relaxed_in": "r²SCAN+U+rVV10 (U = 1.7 eV on Mn)", "starting_structure": "a calculated one from the Alexandria database"}, "ground_state": {"method": "r²SCAN+U+rVV10", "program": "dft", "energy_above_hull_meV_per_atom": 3, "magnetic_order": "antiferromagnetic"}, "notes_on_the_results": {"notes": ["By Löwdin's projections, I1's p orbital along the axis of Vzz holds 1.71 electrons, and the two across it 1.70 each on average; I2's p orbital along the axis of Vzz holds 1.84 electrons, and the two across it 1.71 each on average. These counts move charge from anions to cations, so they compare only between sites with like neighbours, and to about 0.03 electron. In our tests an imbalance of under 0.2 electron followed the gradient poorly.", "The remaining notes are on the crystal's structure and ground state.", "The crystal's relaxation began in space group C2/m with 12 atoms in the primitive cell, and ended within 0.03 Å of the higher symmetry of space group R-3m.", "The spins lie 8.4 Å or more apart and hardly couple, so they would be paramagnetic at all but the lowest temperatures."]}, "run_times": {"this_property": ["r²SCAN+U+rVV10 single point with electric field gradients (24 atoms, 60 k-points, spin-polarised): 70 s on 16 vCPUs (Intel Xeon).", "r²SCAN+U+rVV10 single point (24 atoms, 60 k-points, spin-polarised): 65 s on 16 vCPUs (AMD EPYC).", "Together these used 36 vCPU-minutes."]}}